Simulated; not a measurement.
{"formula": "Bi2N2Se3", "space_group": "P-1", "property": "electric field gradients and quadrupole couplings", "method": {"name": "r²SCAN+rVV10", "program": "dft", "known_error": "In our tests on 74 crystals, 83 quadrupole couplings of various elements lay typically 10% from the measured ones, and within 25% four times in five, though small ones can be far off."}, "notes": ["The gradients are for atoms at rest. Vzz is the tensor's principal value of largest size. A coupling is the size of eQVzz/h, for the isotope's tabulated quadrupole moment Q (Stone, IAEA, INDC(NDS)-0833, 2021, and for Bi arXiv:2503.19488). A site's number counts its element's sites in the structure's order. The gradients are calculated with harder PAW data than usual, which can change the gradients at elements other than Bi by about a tenth.", "Spin–orbit coupling is left out, which can move the gradients at and beside Bi. In our tests it moved some heavy elements' by next to nothing, and Bi's in Bi₂Se₃ by over half.", "The remaining notes are on the crystal's structure and ground state.", "The ground state's two gaps alone don't show whether spin–orbit coupling has inverted the bands.", "Without spin–orbit coupling, the gap in r²SCAN+rVV10 of a compound of Pb, Bi or Po can be far wider than the real one, as it is in PbTe and Bi₂Te₃.", "With spin–orbit coupling a gap in r²SCAN+rVV10 is usually too narrow, unless the bands are inverted, so it needn't be nearer the real one than the gap without."], "caution": "The crystal's structure or ground state is in some doubt; see the notes after the results.", "structure": {"cell": {"a": 4.153, "b": 7.114, "c": 7.87, "alpha": 79.33, "beta": 61.7, "gamma": 73.01}, "sites": [["Bi", "2i", 0.4605, 0.2881, 0.8834], ["N", "2i", 0.4584, 0.952, 0.471], ["Se", "1a", 0, 0, 0], ["Se", "2i", 0.0693, 0.4289, 0.2404]], "relaxed_in": "r²SCAN+rVV10", "starting_structure": "a calculated one from the Alexandria database"}, "values": {"sites": {"Bi": {"Vzz_1e21_V_per_m2": -16.9, "asymmetry": 0.05, "Vzz_axis": "towards a neighbouring Se", "isotope": "209Bi", "quadrupole_coupling_size_MHz": 172, "highest_NQR_line_MHz": 28.7}, "N": {"Vzz_1e21_V_per_m2": -11.1, "asymmetry": 0.07, "isotope": "14N", "quadrupole_coupling_size_MHz": 5.49, "highest_NQR_line_MHz": 4.21}, "Se1": {"Vzz_1e21_V_per_m2": -31.5, "asymmetry": 0.02}, "Se2": {"Vzz_1e21_V_per_m2": 14.6, "asymmetry": 0.07}}}, "ground_state": {"method": "r²SCAN+rVV10", "program": "dft", "energy_above_hull_meV_per_atom": 103, "magnetic_order": "none"}, "notes_on_the_results": {"notes": ["By Löwdin's projections, Bi's p orbital along the axis of Vzz holds 0.77 electrons, and the two across it 0.77 each on average. These counts move charge from anions to cations, so they compare only between sites with like neighbours, and to about 0.03 electron. In our tests an imbalance of under 0.2 electron followed the gradient poorly.", "The remaining notes are on the crystal's structure and ground state.", "The crystal's relaxation moved far from the starting structure."]}, "run_times": {"this_property": ["r²SCAN+rVV10 single point with electric field gradients (7 atoms, 192 k-points, 800 eV cutoff): 22 s on 16 vCPUs (AMD EPYC).", "r²SCAN+rVV10 single point (7 atoms, 192 k-points): 19 s on 16 vCPUs (AMD EPYC).", "Together these used 11 vCPU-minutes."]}}